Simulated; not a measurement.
{"formula": "BaB4S7", "space_group": "Pmn2_1", "property": "Raman spectrum", "method": {"name": "harmonic modes at Γ, from force constants, Born charges and Raman tensors by perturbation theory in r²SCAN, with Placzek's formula for a powder's areas at 532 nm and 300 K, off resonance", "program": "The DFT code, with our own scripts for the modes, their symmetries and their areas", "known_error": "In our tests on 40 insulators, half of 110 measured Raman lines were met within 1.4%, and nine in ten within 7%; the line of largest area was the one that is measured strongest in 8 of 10 crystals (whose spectra we took from memory), and no efficiency was set against a measured one."}, "notes": ["Strongest means of largest area. Widths aren't calculated, and a narrow line may stand taller.", "Only a few kinds of bond are examined in naming a mode's motion, so it may also stretch others.", "Polar modes are given at their transverse frequencies, with only the Raman area that is scattered within about 15 cm⁻¹ of those. Their longitudinal and oblique waves scatter at other frequencies, and are left out of the lines, the total and the shares.", "Stability away from Γ wasn't calculated.", "The remaining notes are on the crystal's structure and ground state.", "The gap in r²SCAN is typically 20 to 30% too narrow, by our tests."], "caution": "Some of these results are doubtful; see the notes after them.", "structure": {"cell": {"a": 13.388, "b": 5.581, "c": 5.38}, "sites": [["Ba", "2a", 0, 0.1987, 0], ["B", "4b", 0.1243, 0.6715, 0.4076], ["B", "4b", 0.248, 0.1761, 0.4302], ["S", "2a", 0, 0.8093, 0.5247], ["S", "4b", 0.1284, 0.7126, 0.0527], ["S", "4b", 0.1283, 0.3415, 0.5037], ["S", "4b", 0.2371, 0.8459, 0.5536]], "relaxed_in": "r²SCAN", "starting_structure": "a calculated one from the Alexandria database"}, "values": {"lines_allowed_by_symmetry": 69, "strongest_line_cm-1": 348, "strongest_line_percent_of_area": 10, "strongest_line_efficiency_1e-9_per_cm_per_sr": 97, "total_efficiency_1e-9_per_cm_per_sr": 1000, "lines": [{"frequency_cm-1": 62, "symmetry": "A1", "area_percent_of_strongest": 36, "kinetic_energy_and_motion": "Ba 85%"}, {"frequency_cm-1": 65, "symmetry": "B2", "area_percent_of_strongest": 3, "kinetic_energy_and_motion": "Ba 88%"}, {"frequency_cm-1": 90, "symmetry": "B2", "area_percent_of_strongest": "<1", "kinetic_energy_and_motion": "Ba 60%, S 35%"}, {"frequency_cm-1": 91, "symmetry": "A2", "area_percent_of_strongest": "<1", "kinetic_energy_and_motion": "Ba 97%"}, {"frequency_cm-1": 93, "symmetry": "A1", "area_percent_of_strongest": 3, "kinetic_energy_and_motion": "Ba 64%, S 31%"}, {"frequency_cm-1": 97, "symmetry": "B1", "area_percent_of_strongest": 2, "kinetic_energy_and_motion": "Ba 52%, S 40%"}, {"frequency_cm-1": 101, "symmetry": "A2", "area_percent_of_strongest": 2, "kinetic_energy_and_motion": "S 82%, B 18%"}, {"frequency_cm-1": 106, "symmetry": "B1", "area_percent_of_strongest": "<1", "kinetic_energy_and_motion": "S 72%"}, {"frequency_cm-1": 145, "symmetry": "A1", "area_percent_of_strongest": 10, "kinetic_energy_and_motion": "S 88%"}, {"frequency_cm-1": 150, "symmetry": "B2", "area_percent_of_strongest": "<1", "kinetic_energy_and_motion": "S 83%"}, {"frequency_cm-1": 152, "symmetry": "B2", "area_percent_of_strongest": 2, "kinetic_energy_and_motion": "S 85%"}, {"frequency_cm-1": 153, "symmetry": "A2", "area_percent_of_strongest": 45, "kinetic_energy_and_motion": "S 92%"}, {"frequency_cm-1": 169, "symmetry": "A2", "area_percent_of_strongest": 3, "kinetic_energy_and_motion": "S 90%"}, {"frequency_cm-1": 170, "symmetry": "A1", "area_percent_of_strongest": 4, "kinetic_energy_and_motion": "S 86%"}, {"frequency_cm-1": 178, "symmetry": "B1", "area_percent_of_strongest": 17, "kinetic_energy_and_motion": "S 98%"}, {"frequency_cm-1": 186, "symmetry": "B2", "area_percent_of_strongest": "<1", "kinetic_energy_and_motion": "S 90%"}, {"frequency_cm-1": 204, "symmetry": "A1", "area_percent_of_strongest": 38, "kinetic_energy_and_motion": "S 92%"}, {"frequency_cm-1": 212, "symmetry": "A2", "area_percent_of_strongest": "<1", "kinetic_energy_and_motion": "S 92%"}, {"frequency_cm-1": 226, "symmetry": "B1", "area_percent_of_strongest": 46, "kinetic_energy_and_motion": "S 89%"}, {"frequency_cm-1": 235, "symmetry": "B2", "area_percent_of_strongest": 6, "kinetic_energy_and_motion": "S 92%"}, {"frequency_cm-1": 236, "symmetry": "A1", "area_percent_of_strongest": 5, "kinetic_energy_and_motion": "S 93%"}, {"frequency_cm-1": 250, "symmetry": "A2", "area_percent_of_strongest": 4, "kinetic_energy_and_motion": "S 82%, B 18%"}, {"frequency_cm-1": 254, "symmetry": "A1", "area_percent_of_strongest": 52, "kinetic_energy_and_motion": "S 94%"}, {"frequency_cm-1": 255, "symmetry": "B1", "area_percent_of_strongest": 4, "kinetic_energy_and_motion": "S 94%"}, {"frequency_cm-1": 262, "symmetry": "B2", "area_percent_of_strongest": 1, "kinetic_energy_and_motion": "S 93%"}, {"frequency_cm-1": 273, "symmetry": "B2", "area_percent_of_strongest": 8, "kinetic_energy_and_motion": "S 96%"}, {"frequency_cm-1": 281, "symmetry": "A2", "area_percent_of_strongest": "<1", "kinetic_energy_and_motion": "S 91%"}, {"frequency_cm-1": 286, "symmetry": "A1", "area_percent_of_strongest": 42, "kinetic_energy_and_motion": "S 88%"}, {"frequency_cm-1": 303, "symmetry": "B1", "area_percent_of_strongest": 21, "kinetic_energy_and_motion": "S 83%, B 17%"}, {"frequency_cm-1": 320, "symmetry": "A2", "area_percent_of_strongest": 5, "kinetic_energy_and_motion": "S 89%"}, {"frequency_cm-1": 321, "symmetry": "A1", "area_percent_of_strongest": 58, "kinetic_energy_and_motion": "S 88%"}, {"frequency_cm-1": 333, "symmetry": "B1", "area_percent_of_strongest": 16, "kinetic_energy_and_motion": "S 88%"}, {"frequency_cm-1": 343, "symmetry": "B2", "area_percent_of_strongest": 1, "kinetic_energy_and_motion": "S 90%"}, {"frequency_cm-1": 348, "symmetry": "A1", "area_percent_of_strongest": 100, "kinetic_energy_and_motion": "S 85%"}, {"frequency_cm-1": 349, "symmetry": "A2", "area_percent_of_strongest": "<1", "kinetic_energy_and_motion": "S 85%"}, {"frequency_cm-1": 364, "symmetry": "B1", "area_percent_of_strongest": "<1", "kinetic_energy_and_motion": "S 87%"}, {"frequency_cm-1": 383, "symmetry": "A2", "area_percent_of_strongest": 75, "kinetic_energy_and_motion": "S 88%"}, {"frequency_cm-1": 385, "symmetry": "A1", "area_percent_of_strongest": 37, "kinetic_energy_and_motion": "S 87%"}, {"frequency_cm-1": 390, "symmetry": "B2", "area_percent_of_strongest": "<1", "kinetic_energy_and_motion": "S 87%"}, {"frequency_cm-1": 405, "symmetry": "B1", "area_percent_of_strongest": "<1", "kinetic_energy_and_motion": "S 87%"}, {"frequency_cm-1": 408, "symmetry": "B2", "area_percent_of_strongest": 5, "kinetic_energy_and_motion": "S 88%"}, {"frequency_cm-1": 423, "symmetry": "B2", "area_percent_of_strongest": "<1", "kinetic_energy_and_motion": "S 98%"}, {"frequency_cm-1": 427, "symmetry": "B1", "area_percent_of_strongest": 2, "kinetic_energy_and_motion": "S 99%"}, {"frequency_cm-1": 428, "symmetry": "A1", "area_percent_of_strongest": 6, "kinetic_energy_and_motion": "S 93%"}, {"frequency_cm-1": 433, "symmetry": "A2", "area_percent_of_strongest": 4, "kinetic_energy_and_motion": "S 95%"}, {"frequency_cm-1": 524, "symmetry": "A2", "area_percent_of_strongest": 1, "kinetic_energy_and_motion": "B 77%, S 23%; stretches B–S"}, {"frequency_cm-1": 525, "symmetry": "A1", "area_percent_of_strongest": 67, "kinetic_energy_and_motion": "B 76%, S 24%; stretches B–S"}, {"frequency_cm-1": 529, "symmetry": "B1", "area_percent_of_strongest": 20, "kinetic_energy_and_motion": "B 81%, S 19%; stretches B–S"}, {"frequency_cm-1": 540, "symmetry": "B2", "area_percent_of_strongest": 22, "kinetic_energy_and_motion": "B 80%, S 20%; stretches B–S"}, {"frequency_cm-1": 590, "symmetry": "A2", "area_percent_of_strongest": 2, "kinetic_energy_and_motion": "B 78%, S 22%; stretches B–S"}, {"frequency_cm-1": 597, "symmetry": "A1", "area_percent_of_strongest": 26, "kinetic_energy_and_motion": "B 80%, S 20%; stretches B–S"}, {"frequency_cm-1": 602, "symmetry": "B1", "area_percent_of_strongest": 10, "kinetic_energy_and_motion": "B 77%, S 23%; stretches B–S"}, {"frequency_cm-1": 609, "symmetry": "B2", "area_percent_of_strongest": 4, "kinetic_energy_and_motion": "B 88%; stretches B–S"}, {"frequency_cm-1": 615, "symmetry": "B1", "area_percent_of_strongest": 9, "kinetic_energy_and_motion": "B 81%, S 19%; stretches B–S"}, {"frequency_cm-1": 616, "symmetry": "A2", "area_percent_of_strongest": 1, "kinetic_energy_and_motion": "B 86%; stretches B–S"}, {"frequency_cm-1": 643, "symmetry": "B2", "area_percent_of_strongest": 7, "kinetic_energy_and_motion": "B 77%, S 23%; stretches B–S"}, {"frequency_cm-1": 646, "symmetry": "A1", "area_percent_of_strongest": 43, "kinetic_energy_and_motion": "B 84%, S 16%; stretches B–S"}, {"frequency_cm-1": 651, "symmetry": "B1", "area_percent_of_strongest": 21, "kinetic_energy_and_motion": "B 85%, S 15%; stretches B–S"}, {"frequency_cm-1": 652, "symmetry": "A2", "area_percent_of_strongest": 32, "kinetic_energy_and_motion": "B 79%, S 21%; stretches B–S"}, {"frequency_cm-1": 656, "symmetry": "A1", "area_percent_of_strongest": 30, "kinetic_energy_and_motion": "B 82%, S 18%; stretches B–S"}, {"frequency_cm-1": 668, "symmetry": "A2", "area_percent_of_strongest": 12, "kinetic_energy_and_motion": "B 84%, S 16%; stretches B–S"}, {"frequency_cm-1": 670, "symmetry": "A1", "area_percent_of_strongest": 8, "kinetic_energy_and_motion": "B 87%; stretches B–S"}, {"frequency_cm-1": 679, "symmetry": "B2", "area_percent_of_strongest": 5, "kinetic_energy_and_motion": "B 86%; stretches B–S"}, {"frequency_cm-1": 683, "symmetry": "B1", "area_percent_of_strongest": 3, "kinetic_energy_and_motion": "B 86%; stretches B–S"}, {"frequency_cm-1": 687, "symmetry": "B2", "area_percent_of_strongest": 24, "kinetic_energy_and_motion": "B 90%; stretches B–S"}, {"frequency_cm-1": 746, "symmetry": "A2", "area_percent_of_strongest": 7, "kinetic_energy_and_motion": "B 86%; stretches B–S"}, {"frequency_cm-1": 752, "symmetry": "A1", "area_percent_of_strongest": 4, "kinetic_energy_and_motion": "B 85%; stretches B–S"}, {"frequency_cm-1": 752, "symmetry": "B1", "area_percent_of_strongest": 2, "kinetic_energy_and_motion": "B 84%, S 16%; stretches B–S"}, {"frequency_cm-1": 784, "symmetry": "B2", "area_percent_of_strongest": 4, "kinetic_energy_and_motion": "B 83%, S 17%; stretches B–S"}], "optical_modes_by_where_symmetry_allows_them": {"Raman": "17A2", "Raman and infrared": "18A1 + 16B1 + 18B2"}, "mean_electronic_permittivity": 5.94}, "ground_state": {"method": "r²SCAN", "program": "dft", "energy_above_hull_meV_per_atom": 15, "magnetic_order": "none"}, "notes_on_the_results": {"notes": ["The line at 383 cm⁻¹ is 75% as strong as the strongest, so the calculation's error could make them change places.", "In the vibration at 348 cm⁻¹, with the largest move of an atom taken as 0.1 Å, the first-order changes of length include −0.02 to +0.07 Å for B–S (1.89 to 2.04 Å long, and changing most at 1.96) and −0.05 to +0.03 Å for Ba–S (3.22 to 3.56 Å long, and changing most at 3.27).", "For the three strongest lines, the sites with at least 15% of the kinetic energy are: S2 (45%), S3 (23%) and S4 (16%) in the A1 line at 348 cm⁻¹; S4 (32%), S3 (30%) and S2 (16%) in the A2 line at 383 cm⁻¹; B2 (72%) and S4 (16%) in the A1 line at 525 cm⁻¹. An element's sites are numbered in the structure's order."]}, "run_times": {"this_property": ["r²SCAN DFPT Γ-point phonons, permittivity and Born charges with their ground state (24 atoms, 24 k-points, further k-points of its own for the field's response): 55 s on 16 vCPUs (AMD EPYC).", "r²SCAN DFPT Raman tensors and χ⁽²⁾ with their ground state (24 atoms, 18 k-points, 50-point k-mesh for the density and further k-points of its own for the field's response): 2.1 min on 16 vCPUs (Intel Xeon).", "Together these used 49 vCPU-minutes."]}}